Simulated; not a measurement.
{"formula": "C4H6FKN2O6S", "space_group": "P-1", "property": "relaxed structure and formation energy", "method": {"name": "r²SCAN+rVV10", "program": "dft", "known_error": "On molecular and organic crystals with hydrogen in our tests, none with a Hubbard U, it put 14 formation energies 0.1 eV per atom below their measured enthalpies, and made volumes 5% too small, on average. Its competing phases and elements may have used one too. Put on one zero, their energies agreed within 0.13 meV per atom in nine of ten, but about one magnetic run in fifty ended in another state."}, "notes": ["The hull is built from a list of measured and predicted phases of these elements, in the same method. Most of those were relaxed by a learned potential and then loosely by DFT, which in a few left the potential's cell as it was.", "The formation energy leaves out zero-point energy, which matters with so much hydrogen, and in our tests those of compounds rich in N–H bonds lay 0.06 to 0.19 eV per atom below their measured enthalpies.", "An organic compound can lie far above the hull and still keep, since its bonds change only over high barriers.", "The groups are judged by their atoms' distances, and leave out bonds to metals.", "A label such as C1 counts that element's sites, in the structure's order.", "Our list of phases has no other structure of this formula, so none was compared.", "The gap in r²SCAN+rVV10 is typically 20 to 30% too narrow, by our tests."], "structure": {"cell": {"a": 6.538, "b": 8.307, "c": 8.831, "alpha": 70.78, "beta": 74.01, "gamma": 71.89}, "sites": [["K", "2i", 0.1731, 0.152, 0.4166], ["C", "2i", 0.3077, 0.2964, 0.903], ["C", "2i", 0.3754, 0.7169, 0.3336], ["C", "2i", 0.4779, 0.5452, 0.7688], ["C", "2i", 0.4817, 0.8176, 0.1688], ["O", "2i", 0.0485, 0.4835, 0.1934], ["O", "2i", 0.034, 0.7963, 0.116], ["O", "2i", 0.0709, 0.9323, 0.7344], ["O", "2i", 0.1856, 0.3344, 0.6261], ["O", "2i", 0.272, 0.7861, 0.4427], ["O", "2i", 0.4846, 0.6966, 0.7514], ["N", "2i", 0.3552, 0.4552, 0.8985], ["N", "2i", 0.3968, 0.5447, 0.3469], ["H", "2i", 0.0427, 0.0096, 0.8038], ["H", "2i", 0.2082, 0.848, 0.7556], ["H", "2i", 0.2452, 0.231, 1.029], ["H", "2i", 0.2571, 0.5182, 0.9835], ["H", "2i", 0.313, 0.4743, 0.4512], ["H", "2i", 0.365, 0.8585, 0.0871], ["S", "2i", 0.0824, 0.3416, 0.7947], ["F", "2i", 0.4832, 0.0337, 0.8145]], "relaxed_in": "r²SCAN+rVV10", "before_relaxation": {"source": "a measured one from the Crystallography Open Database", "space_group": "P-1", "cell": {"a": 6.73, "b": 8.366, "c": 8.835, "alpha": 74.15, "beta": 74.32, "gamma": 72.27}, "sites": [["K", "2i", 0.1698, 0.1519, 0.4137], ["C", "2i", 0.3014, 0.3248, 0.8981], ["C", "2i", 0.3777, 0.7103, 0.3278], ["C", "2i", 0.4787, 0.5587, 0.7677], ["C", "2i", 0.4911, 0.7942, 0.165], ["O", "2i", 0.0313, 0.4627, 0.2065], ["O", "2i", 0.031, 0.7621, 0.1241], ["O", "2i", 0.0753, 0.9469, 0.7288], ["O", "2i", 0.1962, 0.3387, 0.625], ["O", "2i", 0.2727, 0.7887, 0.4306], ["O", "2i", 0.4902, 0.7066, 0.751], ["N", "2i", 0.3507, 0.4822, 0.8933], ["N", "2i", 0.3991, 0.5393, 0.3443], ["H", "2i", 0.023, 0.015, 0.796], ["H", "2i", 0.168, 0.876, 0.747], ["H", "2i", 0.254, 0.265, 0.999], ["H", "2i", 0.27, 0.544, 0.959], ["H", "2i", 0.306, 0.483, 0.431], ["H", "2i", 0.393, 0.835, 0.077], ["S", "2i", 0.0906, 0.3629, 0.7873], ["F", "2i", 0.4794, 0.0538, 0.8217]]}}, "values": {"formation_energy_eV_per_atom": -0.954, "energy_above_hull_meV_per_atom": 135, "cohesive_energy_eV_per_atom": 4.59, "band_gap_eV": 4.57, "gap_is_direct": false, "least_direct_gap_eV": 4.59, "density_g_per_cm3": 2.11, "volume_Å3_per_atom": 10.06, "magnetic_order": "none", "covalent_groups_of_non_metals_per_formula_unit": {"C4H4FN2O5S": 1, "H2O": 1}, "dimensions_of_bonding": 2, "is_polar": false, "nearest_neighbours_Å": {"O–H": 0.97, "N–H": 1.02, "C–H": 1.09, "C–O": 1.22, "C–F": 1.38, "O–S": 1.46, "K–O": 2.7}, "neighbours": {"K": "7 O at 2.70 to 2.85 Å and 1 F at 3.00 Å", "C1": "1 H at 1.09 Å, 1 N at 1.43 Å, 1 C at 1.52 Å (N–C–C 108°) and 1 S at 1.85 Å", "C2": "1 O at 1.22 Å, 1 N at 1.36 Å and 1 C at 1.52 Å", "C3": "1 O at 1.23 Å and 2 N at 1.35 and 1.39 Å", "C4": "1 H at 1.10 Å, 1 F at 1.38 Å and 2 C at 1.52 Å", "O1 and O4": "1 S at 1.46 to 1.47 Å and 1 K at 2.78 to 2.84 Å", "O2": "1 S at 1.46 Å", "O3": "2 H at 0.97 Å (105° apart) and 2 K at 2.70 and 2.83 Å (K–O–K 81°)", "O5": "1 C at 1.22 Å and 2 K at 2.79 and 2.85 Å", "O6": "1 C at 1.23 Å and 1 K at 2.74 Å", "N1 and N2": "1 H at 1.02 to 1.03 Å and 2 C at 1.35 to 1.43 Å (C–N–C 124 to 126°)", "H1 and H2": "1 O at 0.97 Å, facing 1 O at 1.85 Å (O–H···O 164 to 169°)", "H3 and H6": "1 C at 1.09 to 1.10 Å", "H4 and H5": "1 N at 1.02 to 1.03 Å, facing 1 O at 1.77 to 1.97 Å (N–H···O 143 to 174°)", "S": "3 O (2 at 1.46 and 1 at 1.47 Å) and 1 C at 1.85 Å", "F": "1 C at 1.38 Å and 1 K at 3.00 Å"}, "shortest_distances_of_other_pairs_Å": {"K–K": 3.6}, "lowest_mixture_of_other_formulas": [{"formula": "NH4HCO3", "space_group": "Pccn", "share_of_atoms": 0.238, "formation_energy_eV_per_atom": -0.965, "structure_is_from": "the Materials Project"}, {"formula": "NH4HF2", "space_group": "Pmna", "share_of_atoms": 0.191, "formation_energy_eV_per_atom": -1.183, "structure_is_from": "the Materials Project"}, {"formula": "C3H3O3N3", "space_group": "C2/c", "share_of_atoms": 0.191, "formation_energy_eV_per_atom": -0.711, "structure_is_from": "the Materials Project"}, {"formula": "K2SO4", "space_group": "Pnma", "share_of_atoms": 0.167, "formation_energy_eV_per_atom": -2.098, "structure_is_from": "the Materials Project"}, {"formula": "CO2", "space_group": "Pa-3", "share_of_atoms": 0.107, "formation_energy_eV_per_atom": -1.384, "structure_is_from": "the Materials Project"}, {"formula": "C", "share_of_atoms": 0.083}, {"formula": "S", "share_of_atoms": 0.024}], "energy_above_that_mixture_meV_per_atom": 135}, "measured": ["Measured at an unlisted temperature: a = 6.730 Å, b = 8.366 Å, c = 8.835 Å, α = 74.15°, β = 74.32° and γ = 72.27° (Antolini and Pecorari, Acta Crystallographica C, 1992; COD 2000844). The relaxed volume is 5.3% smaller. In the measured cell, the relaxed fractional coordinates put every atom but H within 0.29 Å of its measured place, and every H within 0.34 Å. A measured place of H is often rough, above all where it was found with X-rays, which hardly see H and put it too near the atom that it is bonded to.", "Measured: volume 10.62 Å³/atom (diffraction)."], "notes_on_the_results": {"notes": ["DFT reaches this structure both by itself and after a learned potential has taken the relaxation's first steps. No distortion of lower symmetry was looked for, except any that an order of spins or orbitals brings, so the crystal may be unstable against one.", "Its volume ends 5% smaller than in the measured structure from which it began. The calculation leaves out thermal and zero-point expansion.", "The strongest bonds, judged by their lengths, form layers, and the shortest contact between those is O–H at 1.97 Å. Between atoms other than H it is O–N at 2.84 Å.", "The formation energy is relative to bcc K, graphite, O₂ molecules, N₂ molecules, H₂ molecules, orthorhombic S₈ and F₂ molecules.", "The relaxed crystal is itself among the listed phases, and the Materials Project or the COD lists a sample in its space group.", "No moments survive from a start with parallel spins.", "The band gap is indirect, from a point near k = (−0.14, 0.44, 0.27) to the zone-boundary point k = (0, 0, 0.5). The least direct gap lies at a point near k = (0.18, 0.34, −0.18). Here k is in the reciprocal axes of the conventional cell."]}, "run_times": {"relaxation_and_ground_state": ["The learned potential PET-MAD, first guess at the structure, which DFT may not use (42 atoms): 29 s on 4 vCPUs (AMD EPYC).", "r²SCAN+rVV10 single point, 2 runs (42 atoms, 24 k-points, spin-polarised): 13 to 14 s each on 16 vCPUs (AMD EPYC).", "r²SCAN+rVV10 relaxation, 4 runs (42 atoms): from 14 s (18 k-points, 5 steps) to 58 s (24 k-points, 18 steps) on 16 vCPUs (AMD EPYC), summing to 2.0 min.", "r²SCAN+rVV10 single point with band energies, 3 runs (42 atoms, 24 k-points): from 11 s (bands at 15 k-points) to 26 s (bands at 131 k-points) on 16 vCPUs (AMD EPYC), summing to 52 s.", "Together these used 55 vCPU-minutes."]}}